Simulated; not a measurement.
{"formula": "AuSbO3", "space_group": "C2/m", "property": "point defect", "of": {"defect": "Sn on Sb's site"}, "method": {"name": "r²SCAN supercell at one k-point, searched from several starting structures in PBEsol, relaxed in VASP, given its energies by single points in our DFT code, corrected for its size, and set against HSE06's band edges", "program": "VASP 6.6.1 for the supercells' structures, with our DFT code for their energies, our DFT code for the band edges and the permittivity, and pydefect 0.10.1 for the correction", "known_error": "Twenty donors' levels were 0.15 eV from measured ones on average, but the seven deeper than 0.1 eV were 0.4 off and the worst 1.4; formation energies were 0.5 eV off for Schottky and Frenkel pairs, nearly all in halides, and a like calculation of neutral oxygen vacancies was 0.8 eV off; those tests had no host whose gap r²SCAN closes. All those tests but the oxygen vacancies' had VASP's energies for the supercells, and not our DFT code's. The cells weren't relaxed again in our DFT code, which would usually change the energies only slightly."}, "notes": ["Charges from +1 to −1 were calculated, in a supercell of 60 atoms whose images lie 9.5 Å apart. There, at one mean-value k-point, away from Γ, VASP relaxed eight defect structures with PBEsol, and then, with r²SCAN, the best at each charge that the defect held. A relaxation stops, often at its first step in the second functional, once it is predicted to gain under 4 meV more in the first or 8 meV in the second, and that gain is counted. One that runs out of steps may have up to 50 meV left. The size correction (after Kumagai and Oba) uses a static permittivity of 5.7 to 7.8 by axis, from our DFT code's perturbation theory with r²SCAN. That functional gives this crystal next to no gap, so the permittivity is a rough one, from a coarse k-mesh that avoids the points of high symmetry, and with the response to a field in HSE06."], "caution": "Some of these results are doubtful; see the notes after them.", "values": {"host_band_gap_eV": 0.52, "stable_charges": [0, -1], "further_charges_may_be_stable": true, "transition_levels": [{"charges": "0/-1", "above_valence_band_eV": null, "below_conduction_band_eV": null}], "formation_energy_with_fermi_level_at_valence_band_top_eV": {"0": null, "-1": 0.63}, "formation_energy_with_fermi_level_in_mid_gap_eV": 0.37, "growth_for_these_energies": {"chemical_potentials_from_elements_at_0_K_eV": {"Sn": -5.13, "Sb": -4.35}, "in_equilibrium_with": ["the phases into which the crystal would decompose, in its place", "elemental Au", "solid Au₂O₃ from the Materials Project", "solid Sb₂O₅", "solid SnO₂ from the Materials Project"]}}, "structure": {"cell": {"a": 5.394, "b": 9.218, "c": 6.471, "beta": 105.76}, "sites": [["Au", "4g", 0, 0.1813, 0], ["Sb", "4h", 0, 0.34, 0.5], ["O", "4i", 0.4458, 0, 0.6832], ["O", "8j", 0.1294, 0.1893, 0.329]], "relaxed_in": "r²SCAN", "starting_structure": "a calculated one from the Open Quantum Materials Database"}, "ground_state": {"method": "r²SCAN", "program": "our DFT code", "energy_above_hull_meV_per_atom": 40, "magnetic_order": "none"}, "notes_on_the_results": {"notes": ["The perfect crystal gains by a distortion that a defect or a carrier set off in another calculation, so it is probably unstable at 0 K, and these numbers are for the undistorted form.", "Aligned by the mean electrostatic potential, HSE06's valence-band top lies 0.40 eV below r²SCAN's, and its conduction-band bottom 0.11 eV above r²SCAN's, whose gap is 0.01 eV with the supercell's settings. Since its bands meet or nearly do, r²SCAN's edges needn't be the same states as HSE06's, so whatever rests on them is rough. Spin–orbit coupling is left out, and may narrow that gap by up to a few tenths of an eV. Unless it is said below, a deep level stays put while those edges move, so its depth changes by that edge's shift.", "The formation energies and levels are from single points in our DFT code with r²SCAN, at the same k-point, on the structures that VASP relaxed: the perfect cell's and the defect's at a charge of −1. The elements' energies are our DFT code's too, as the chemical potentials are. The structures, the spins, the orbitals that decide which states count and the band masses are VASP's. So are r²SCAN's own gap and band edges above.", "The level (0/−1) isn't settled: at a charge of 0, no state was found that holds its hole, but with a calculated band mass of 20 free-electron masses that would be bound too tightly for a hydrogen-like model. It isn't known whether the defect can turn positive.", "At a charge of −1, it has 6 O at 2.04 to 2.09 Å, where Sb had 6 O at 1.96 to 2.02 Å.", "By these energies the crystal can't form from O₂ at 1000 K and 1 bar (−1.10 eV for O), so, of the growths that its competing phases allow, the one that needs the least of that gas is taken, whether or not it is the best. These energies put the crystal 40 meV per atom above its competing phases of other formulas, so it is taken as level with them, which narrows the chemical potentials' range or fixes them.", "These further numbers aren't settled. With a calculated band mass of 20 free-electron masses, a hydrogen-like model would bind the hole at a charge of 0 by roughly 6.2 eV, though it doesn't hold for so tight an orbit.", "These numbers aren't settled, and are only for information. With the Fermi level at the valence-band top, the formation energy came out at 0.38 eV or less at a charge of 0. A bound isn't a run's energy, but that of the next charge with a weakly bound carrier added.", "With so narrow a gap in r²SCAN the bands are far from parabolic, so the band mass is rough, and so is a shallow level's depth. Only the nearest neighbours are listed, so longer bonds may be left out.", "The remaining notes are on the crystal's structure and ground state.", "The ground state's bands, in r²SCAN, touch or overlap only slightly, and that functional can close a real gap."]}, "run_times": {"this_property": ["Our DFT code, r²SCAN single point, 4 runs: from 5 s (10 atoms, 63 k-points) to 36 s (60 atoms, 1 k-point) on 4 vCPUs, summing to 75 s.", "Our DFT code, r²SCAN single point with band energies, 5 runs (10 atoms): from 8 s (180 k-points, bands at 27 k-points) to 2.7 min (180 k-points, bands at 1,373 k-points) on 4 vCPUs, summing to 3.4 min.", "Our DFT code, HSE06 single point with band energies, 2 runs (10 atoms, 100 k-points): 52 s (bands at 4 k-points) and 2.2 min (bands at 5 k-points) on 16 vCPUs.", "Our DFT code, r²SCAN DFPT permittivity and Born charges with their ground state (10 atoms, 48 k-points): 2.4 min on 4 vCPUs (AMD EPYC 9R45).", "Our DFT code, HSE06 DFPT permittivity and Born charges with their ground state (10 atoms, 48 k-points): 12 min on 16 vCPUs (AMD EPYC).", "Our DFT code, r²SCAN DFPT Γ-point phonons with their ground state (10 atoms, 48 k-points): 20 s on 16 vCPUs (AMD EPYC).", "pydefect, finite-size charge corrections, 7 runs: 2 to 3 s each on 4 vCPUs, summing to 19 s.", "Its runs, timed or not, include those on the perfect crystal, and any on an element, but not those behind its hull of competing phases."]}}